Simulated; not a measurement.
{"formula": "Ag2InAlTe4", "space_group": "I-4", "property": "point defect", "of": {"defect": "Si on Al's site"}, "method": {"name": "r²SCAN+rVV10 supercell at one k-point, searched from several starting structures in PBEsol, corrected for its size, and set against HSE06's band edges", "program": "VASP 6.6.1, with our DFT code for the band edges and the permittivity, and pydefect 0.10.1 for the correction", "known_error": "Twenty donors' levels were 0.15 eV from measured ones on average, but the seven deeper than 0.1 eV were 0.4 off and the worst 1.4; formation energies were 0.5 eV off for Schottky and Frenkel pairs, nearly all in halides, and a like calculation of neutral oxygen vacancies was 0.8 eV off."}, "notes": ["Charges from +1 to −3 were calculated, in a supercell of 48 atoms whose images lie 11.9 Å apart. There, at one mean-value k-point, away from Γ, VASP relaxed 18 defect structures with PBEsol, and then, with r²SCAN+rVV10, the best at each charge that the defect held. A relaxation stops, often at its first step in the second functional, once it is predicted to gain under 4 meV more in the first or 8 meV in the second, and that gain is counted. One that runs out of steps may have up to 50 meV left. The size correction (after Kumagai and Oba) uses a static permittivity of 10.6 to 10.9 by axis.", "Only the nearest neighbours are listed, so longer bonds may be left out.", "The remaining notes are on the crystal's structure and ground state.", "r²SCAN+rVV10 puts Cu's and Ag's filled d levels too high, so such a compound's gap is typically 0.6 to 1.1 eV too narrow, and can close.", "With spin–orbit coupling a gap in r²SCAN+rVV10 is usually too narrow, so it needn't be nearer the real one than the gap without."], "caution": "Some of these results are doubtful; see the notes after them.", "structure": {"cell": {"a": 6.407, "c": 12.401}, "sites": [["Ag", "2a", 0, 0, 0], ["Ag", "2c", 0, 0.5, 0.25], ["In", "2b", 0, 0, 0.5], ["Al", "2d", 0, 0.5, 0.75], ["Te", "8g", 0.2374, 0.2584, 0.8693]], "relaxed_in": "r²SCAN+rVV10", "starting_structure": "a calculated one, made by putting other elements into a structure from the Materials Project or the Crystallography Open Database and relaxing it with the learned potential PET-OMat"}, "values": {"stable_charges": null, "transition_levels": null, "formation_energy_with_fermi_level_at_valence_band_top_eV": null, "formation_energy_with_fermi_level_in_mid_gap_eV": null}, "ground_state": {"method": "r²SCAN+rVV10", "program": "our DFT code", "energy_above_hull_meV_per_atom": 0, "magnetic_order": "none"}, "notes_on_the_results": {"notes": ["The band edges are HSE06's, by our DFT code, 1.5 eV apart. Aligned by the mean electrostatic potential, HSE06's valence-band top lies 0.29 eV below r²SCAN+rVV10's, and its conduction-band bottom 0.15 eV above r²SCAN+rVV10's, whose gap is 1.08 eV with the supercell's settings. These values leave out spin–orbit coupling, which narrows the ground state's gap by 0.18 eV. Unless it is said below, a deep level stays put while those edges move, so its depth changes by that edge's shift.", "The defect's levels aren't settled, since at a charge of −3 the whole cell rearranged. Started from the same rearrangement, the perfect supercell gains nothing that matters in PBEsol, so the rearrangement is the defect's own, and reaches too far for this cell.", "The study goes on without counting those runs of the defect, so none of the numbers below is settled. As the Fermi level rises through the gap, the defect's charge goes from +1 to −1. (+1/−1) lies 1.30 eV above the valence-band top and 0.22 eV below the conduction-band bottom. It takes more than one electron at once, but there the charge 0 lies 0.04 eV higher, so near that a negative U isn't shown.", "At a charge of +1, it has 4 Te at 2.56 Å, where Al had 4 Te at 2.63 Å. At a charge of −1, it has 3 Te at 2.67 to 2.70 Å, 2 Ag at 2.92 to 3.23 Å and 1 In at 3.24 Å, where Al had 4 Te at 2.63 Å (of which 1 Te is now 4.22 Å away), and lies 1.9 Å off the site.", "Formation energy, not settled: 0.64 eV with the Fermi level in mid-gap (−0.12 eV at the valence-band top and 0.97 eV at the conduction-band bottom), under the conditions of growth that favour the defect most, with chemical potentials, counted from the elements at 0 K, of −0.31 eV for Si and −1.47 eV for Al, in equilibrium with solid Ag₂Te from the Materials Project and solid InSiTe₃ from the Materials Project. Where the energy is below zero, the defect would form until it had moved the Fermi level.", "At a charge of −1 the defect can capture a hole from the valence-band top, which frees 1.26 eV. Its luminescence isn't settled, since its levels aren't, so these numbers are only for information. The atoms then rearrange, by 13.3 amu^½ Å in mass-weighted distance, and give 0.76 eV to phonons, so the emission peaks at 0.50 eV. Of that relaxation, 0.03 eV is the correction for the cell's size, mostly for the ions' polarisation beyond it. The motion and its forces are only those within the cell. An atom moves by 1.5 Å or more, so that distance is too long if a like site lies nearer. By the forces that set off that motion, the phonons' mean energy is 7 meV, and so the Huang–Rhys factor is 107. That makes the band 0.17 eV wide at half its height in the cold, and 0.47 eV at 300 K. The two states' parabolas cross 0.08 eV up, which is the classical barrier to capture without light. Any error in HSE06's gap passes into these energies. This capture is at the level (0/−1), 1.26 eV above the valence-band top and 0.26 eV below the conduction-band bottom. That isn't among the levels above, since the state at a charge of 0 misses being stable by 0.04 eV where it comes nearest. In that state, with one unpaired electron and 74% of the atoms' spin on one Si and four Te, it has 4 Te at 2.65 Å, where Al had 4 Te at 2.63 Å.", "At a charge of −3 at least one starting structure didn't settle, or rearranged the whole cell, and is left out.", "These further numbers aren't settled. Another state at a charge of −3 isn't counted, since the whole cell rearranged. If it is counted, then by r²SCAN+rVV10's own states, at +1, 0, −1, −2 and −3, the uncounted state at a charge of −3 misses being stable by 0.90 eV. At a charge of 0 the search for a trapped electron found one that is bound by 0.24 eV, but only 21% of it lies on its leading atom. The distortion that traps the electron costs 0.28 eV, so that its light would peak at 1.00 eV."]}, "run_times": {"this_property": ["Our DFT code, r²SCAN single point, 2 runs (8 atoms): 15 s (36 k-points) and 30 s (144 k-points) on 4 vCPUs (Intel Xeon).", "Our DFT code, r²SCAN single point with band energies, 3 runs (8 atoms): from 8 s (36 k-points, bands at 3 k-points) to 37 s (36 k-points, bands at 49 k-points) on 4 vCPUs, summing to 64 s.", "Our DFT code, HSE06 single point with band energies (8 atoms, 75 k-points, bands at 3 k-points): 99 s on 16 vCPUs (AMD EPYC).", "Our DFT code, r²SCAN DFPT Γ-point phonons, permittivity and Born charges with their ground state (8 atoms, 5×5×5 k-mesh, 7×7×7 k-mesh for the density and further k-points of its own for the field's response): 2.3 min on 16 vCPUs (AMD EPYC).", "pydefect, finite-size charge corrections, 28 runs: 2 to 4 s each on 4 vCPUs (AMD EPYC), summing to 74 s.", "Its runs, timed or not, include those on the perfect crystal, and any on an element, but not those behind its hull of competing phases."]}}